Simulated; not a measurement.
{"formula": "BaPtBr4", "space_group": "I-4m2", "property": "Bader charges", "method": {"name": "r²SCAN+rVV10, with Bader's analysis of the density", "program": "our DFT code", "known_error": "In our tests on over 100 crystals, our DFT code's and VASP's mean charges of an element differed by 0.01 e in the median, and by about 0.3 e at most, in perchlorates, where our DFT code's match a calculation with all the electrons."}, "notes": ["A Bader charge is not an oxidation state: in a salt it's usually smaller, and in an alloy it also counts how the atoms share the space.", "Our own script averages the atoms' charges, and gives any maximum of the density on a bond between two like atoms of a non-metal or metalloid to those atoms.", "The values leave out spin–orbit coupling.", "The remaining notes are on the crystal's structure and ground state.", "In our tests on compounds of Rh, Ir, Pd, Pt or Au with oxygen or a halogen, the gap in r²SCAN+rVV10 was typically 30 to 50% narrower than HSE06's, which may itself be too wide.", "With spin–orbit coupling a gap in r²SCAN+rVV10 is usually too narrow, so it needn't be nearer the real one than the gap without."], "structure": {"cell": {"a": 7.313, "c": 8.057}, "sites": [["Ba", "2a", 0, 0, 0], ["Pt", "2c", 0, 0.5, 0.25], ["Br", "8h", 0.2367, 0.7367, 0.25]], "relaxed_in": "r²SCAN+rVV10", "starting_structure": "a calculated one from the Alexandria database"}, "values": {"mean_charges_e": {"Ba": 1.57, "Pt": 0.31, "Br": -0.47}, "mean_basin_volumes_Å3": {"Ba": 26.9, "Pt": 28.2, "Br": 36.9}}, "ground_state": {"method": "r²SCAN+rVV10", "program": "our DFT code", "energy_above_hull_meV_per_atom": 101, "magnetic_order": "none"}, "notes_on_the_results": {"notes": ["The basins leave out 6% of the cell, where the density is under 0.001 electrons per bohr³."]}, "run_times": {"this_property": ["Our DFT code, r²SCAN+rVV10 single point with Bader charges (6 atoms, 192 k-points): 21 s on 4 vCPUs (Intel Xeon)."]}}